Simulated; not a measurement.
{"material": "amorphous B₄₀Si₃₇Al₂₃ oxide", "family": "silicate glasses and oxynitrides", "design": {"base": "Al", "second": "B", "second_percent": 40, "third": "Si", "third_percent": 37, "fourth": null, "fourth_percent": 0, "nitrogen": 0}, "nominal_atomic_percent": {"Al": 8.57, "B": 14.9, "O": 62.76, "Si": 13.78}, "method": "One cell of this glass, which learned potentials quenched from the melt and DFT then relaxed. One cell's values scatter about the glass's. Springs kept the hot anions from pairing. So fast a quench leaves more disorder than a real glass has, and the composition may really crystallise or unmix. VASP then calculated the cells in r²SCAN+rVV10 at one k-point, without spin. A cell counts as relaxed if no force is over 0.15 eV/Å. A learned potential proposes how the ions follow a strain or a field, and directions in which it slides are pinned. That can leave one cell's modulus a fifth too high. The moduli are Voigt's averages, an upper bound. Neighbours are counted within 1.32 times the cation's usual distance to its three nearest anions, and their means are over the cations. The mean bond length averages each kind of bond's median. The formation energy is from the elements' crystals and molecules, whose runs had their own cutoff and k-meshes, with no correction. The electrons' responses are plain r²SCAN's. The spectrum is of independent electrons on a finer mesh, with the empty bands raised by HSE06's shift. Tauc's line is fitted where α is 30,000 to 200,000 per cm, and no gap is given where it ends well below the cells' lowest transitions. The index is at 633 nm, from ε∞ in a finite field, with that spectrum's dispersion.", "check_against_measurements": {"summary": "Against measurements on dense films and bulk glasses of oxides and oxynitrides, this method's mean error, and its root-mean-square error in a change, were: density 1% low and 5% (45 cases); Young's modulus 18% low and 21% (29 cases); index 1% high and 3% (34 cases); dielectric constant κ 3% low and 37% (76 cases); Tauc gap 13% low and 23% (31 cases, and 1 with no value). Over amorphous materials of all sorts, they were 1% high and 2% for 50 bond lengths, and 1% high and 13% for 53 coordination numbers. No formation energy or thermal conductivity was compared.", "properties": {"density": {"bar": "met", "least_change_taken_as_resolved": "12%"}, "Young's modulus": {"bar": "missed, with an error in a change of 21% (23% among films), against a bar of 11% and 64% for predicting no change", "least_change_taken_as_resolved": "26%"}, "refractive index": {"bar": "missed, with an error in a change of 4.1% among films, against a bar of 3.5% and 19% for predicting no change", "least_change_taken_as_resolved": "7%"}, "dielectric constant κ": {"bar": "missed, with an error in a change of 37% (45% among films), against a bar of 15% and 90% for predicting no change", "least_change_taken_as_resolved": "57%"}, "Tauc gap": {"bar": "missed, with an error in a change of 23%, against a bar of 9% and 39% for predicting no change", "least_change_taken_as_resolved": "26%"}, "mean bond length": {"bar": "missed, with an error in a change of 2.7% among films, against a bar of 2% and 22% for predicting no change", "least_change_taken_as_resolved": "4%"}, "mean coordination number": {"bar": "missed, with an error in a change of 13% (15% among films), against a bar of 10% and 69% for predicting no change", "least_change_taken_as_resolved": "17%"}}}, "atoms_in_the_cell": {"Al": 9, "B": 15, "O": 64, "Si": 14}, "density_g_per_cm3": 2.326, "youngs_modulus_gpa": 67.952, "mean_coordination": 3.658, "mean_bond_length_angstrom": 1.58, "formation_energy_ev_per_atom": -2.811, "bulk_modulus_gpa": 41.81, "shear_modulus_gpa": 27.642, "failures": [], "structure_from_the_learned_potential": {"cubic_cell_side_angstrom": 10.965, "positions_angstrom": {"Al": [[0.673, 0.776, 8.585], [2.117, 3.845, 0.118], [9.718, 2.214, 7.122], [8.588, 1.865, 4.533], [7.906, 4.801, 7.798], [7.031, 6.171, 2.53], [10.921, 5.427, 10.757], [7.068, 7.857, 8.083], [4.187, 4.859, 3.967]], "B": [[7.894, 9.124, 0.853], [4.663, 3.531, 1.627], [3.516, 10.584, 0.14], [5.733, 8.61, 1.965], [4.194, 4.338, 10.339], [4.812, 0.837, 5.145], [0.965, 3.697, 8.446], [9.852, 5.818, 2.18], [6.891, 1.439, 6.646], [6.504, 8.336, 4.435], [5.804, 1.177, 8.857], [10.82, 8.526, 5.952], [0.699, 2.0, 1.924], [7.976, 0.137, 2.309], [2.07, 7.526, 5.832]], "O": [[4.53, 0.966, 8.444], [5.097, 5.128, 9.792], [8.512, 5.463, 5.053], [6.382, 7.921, 3.044], [4.372, 0.389, 0.812], [8.258, 6.66, 7.324], [10.266, 9.267, 8.995], [6.715, 4.357, 6.513], [1.207, 3.821, 5.135], [2.859, 5.692, 3.166], [3.905, 4.388, 0.814], [1.679, 1.29, 4.436], [8.602, 8.426, 10.91], [9.82, 5.06, 1.05], [0.499, 2.453, 8.013], [6.501, 8.981, 0.938], [1.924, 7.805, 2.09], [6.524, 7.349, 9.626], [5.988, 1.192, 5.653], [9.904, 0.571, 7.998], [2.565, 9.917, 3.619], [0.029, 9.268, 0.526], [7.879, 9.451, 7.901], [4.526, 3.513, 2.936], [4.253, 9.465, 7.519], [10.112, 9.608, 6.387], [8.56, 0.594, 3.408], [0.128, 2.723, 2.954], [6.475, 5.91, 0.934], [5.518, 2.739, 0.903], [10.681, 6.978, 10.096], [5.759, 7.49, 7.0], [1.589, 2.539, 1.094], [6.092, 5.387, 3.964], [8.186, 1.483, 6.232], [5.486, 9.044, 4.977], [3.408, 7.749, 5.693], [2.401, 10.131, 1.016], [7.628, 3.233, 4.158], [4.395, 8.779, 2.009], [0.112, 6.105, 2.82], [2.037, 0.038, 7.865], [7.612, 4.991, 9.499], [10.246, 2.101, 5.317], [6.852, 0.699, 1.758], [1.538, 5.461, 0.769], [0.687, 4.112, 9.773], [0.357, 0.65, 1.855], [1.722, 4.46, 7.632], [9.247, 3.771, 7.58], [3.456, 10.114, 9.876], [8.718, 6.376, 2.674], [1.217, 8.602, 5.895], [7.637, 7.969, 5.043], [6.293, 0.968, 10.118], [4.411, 0.916, 3.812], [0.839, 0.547, 10.265], [3.714, 0.302, 5.824], [1.591, 6.278, 5.895], [3.255, 3.576, 9.761], [8.511, 9.988, 1.694], [6.732, 1.612, 7.97], [10.167, 7.404, 5.566], [3.647, 4.588, 5.598]], "Si": [[7.178, 4.52, 4.991], [9.398, 9.947, 7.803], [4.699, 8.452, 6.353], [0.616, 2.513, 4.477], [6.496, 5.873, 10.259], [5.795, 1.186, 0.669], [0.772, 10.672, 0.619], [10.145, 8.435, 10.377], [1.637, 6.187, 2.274], [2.946, 0.339, 4.357], [2.841, 9.068, 2.288], [8.661, 6.893, 5.734], [2.127, 4.762, 6.081], [3.525, 10.662, 8.302]]}}, "structure_relaxed_by_dft": {"cubic_cell_side_angstrom": 10.917, "positions_angstrom": {"Al": [[0.682, 0.757, 8.546], [2.104, 3.808, 0.131], [9.694, 2.214, 7.109], [8.566, 1.844, 4.528], [7.907, 4.793, 7.782], [6.969, 6.136, 2.511], [10.846, 5.358, 10.715], [7.018, 7.829, 8.032], [4.184, 4.837, 3.962]], "B": [[7.838, 9.104, 0.803], [4.65, 3.521, 1.598], [3.492, 10.53, 0.161], [5.688, 8.559, 1.938], [4.166, 4.269, 10.243], [4.791, 0.874, 5.146], [0.97, 3.678, 8.411], [9.791, 5.733, 2.187], [6.856, 1.506, 6.66], [6.512, 8.329, 4.398], [5.792, 1.166, 8.86], [10.785, 8.536, 5.886], [0.682, 1.979, 1.931], [7.932, 0.124, 2.324], [2.087, 7.548, 5.763]], "O": [[4.522, 0.948, 8.43], [5.076, 5.052, 9.694], [8.498, 5.442, 5.036], [6.35, 7.882, 3.021], [4.322, 0.399, 0.847], [8.231, 6.639, 7.299], [10.231, 9.187, 8.9], [6.726, 4.311, 6.503], [1.196, 3.852, 5.106], [2.852, 5.659, 3.166], [3.871, 4.353, 0.773], [1.68, 1.315, 4.422], [8.529, 8.404, 10.795], [9.771, 4.954, 1.066], [0.54, 2.426, 7.963], [6.45, 8.952, 0.917], [1.874, 7.758, 2.103], [6.417, 7.323, 9.556], [5.942, 1.273, 5.676], [9.861, 0.575, 7.978], [2.563, 9.887, 3.601], [0.007, 9.202, 0.502], [7.827, 9.419, 7.842], [4.525, 3.513, 2.909], [4.288, 9.401, 7.504], [10.062, 9.616, 6.315], [8.52, 0.542, 3.441], [0.093, 2.715, 2.949], [6.381, 5.898, 0.924], [5.507, 2.736, 0.862], [10.602, 6.904, 10.054], [5.761, 7.429, 6.894], [1.611, 2.506, 1.133], [6.067, 5.362, 3.963], [8.152, 1.515, 6.235], [5.518, 9.076, 4.945], [3.422, 7.779, 5.588], [2.362, 10.075, 1.016], [7.625, 3.219, 4.123], [4.349, 8.706, 1.983], [0.094, 6.022, 2.841], [2.036, 10.903, 7.849], [7.602, 5.0, 9.48], [10.211, 2.097, 5.317], [6.779, 0.685, 1.828], [1.511, 5.42, 0.775], [0.68, 4.06, 9.743], [0.318, 0.631, 1.859], [1.708, 4.471, 7.61], [9.267, 3.783, 7.581], [3.466, 10.034, 9.857], [8.655, 6.319, 2.644], [1.23, 8.626, 5.801], [7.653, 7.963, 4.991], [6.277, 0.896, 10.113], [4.385, 0.963, 3.809], [0.818, 0.545, 10.228], [3.702, 0.287, 5.817], [1.618, 6.297, 5.885], [3.217, 3.49, 9.697], [8.472, 9.97, 1.634], [6.711, 1.669, 7.992], [10.147, 7.389, 5.556], [3.65, 4.563, 5.592]], "Si": [[7.169, 4.495, 4.974], [9.35, 9.914, 7.742], [4.713, 8.438, 6.286], [0.612, 2.532, 4.466], [6.434, 5.851, 10.201], [5.763, 1.166, 0.701], [0.742, 10.608, 0.621], [10.081, 8.375, 10.294], [1.613, 6.137, 2.283], [2.936, 0.348, 4.351], [2.806, 9.012, 2.285], [8.642, 6.878, 5.708], [2.128, 4.773, 6.064], [3.533, 10.586, 8.284]]}}, "run_times": ["melt and quench on the learned potential PET-MAD-S 1.6 (with VASP's single points, to correct its pressure), 6 runs (102 atoms): 6,135 to 7,342 s each on 4 vCPUs (AMD EPYC).", "r²SCAN+rVV10 relaxation in VASP, 6 runs (102 atoms): 213 to 706 s each on 16 vCPUs (AMD EPYC, Intel Xeon).", "r²SCAN response to a field in VASP, 4 runs (102 atoms): 580 to 1,855 s each on 16 vCPUs (AMD EPYC, Intel Xeon).", "r²SCAN response to a field in VASP (again, by damped steps, as the Born charges had missed their sum rule), 3 runs (102 atoms): 1,411 to 2,695 s each on 16 vCPUs (AMD EPYC).", "r²SCAN+rVV10 force constants in VASP, 4 runs (102 atoms): 565 to 832 s each on 16 vCPUs (AMD EPYC, Intel Xeon).", "r²SCAN+rVV10 elastic constants in VASP, 5 runs (102 atoms): 539 to 1,014 s each on 16 vCPUs (AMD EPYC, Intel Xeon).", "HSE06 levels in VASP, 4 runs (102 atoms): 69 to 170 s each on 16 vCPUs (AMD EPYC, Intel Xeon).", "r²SCAN optical spectrum in VASP, 4 runs (102 atoms): 503 to 883 s each on 16 vCPUs (AMD EPYC).", "r²SCAN+rVV10 elastic constants in VASP, with no result: 1,104 s on 16 vCPUs (AMD EPYC)."]}